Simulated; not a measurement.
{"material": "amorphous Al₀.₉Zn₀.₁O₁.₄₅ on 4H-SiC", "family": "amorphous insulators on GaN and silicon carbide", "design": {"channel": "4H-SiC", "host": "Al", "guest": "Zn", "share": 0.1, "nitrogen": 0}, "what": "one periodic stack of amorphous Al₀.₉Zn₀.₁O₁.₄₅ and 4H-SiC(0001), with two interfaces", "formula": "Al44Zn5C120H24O83Si120", "method": "Quenched from the melt with the learned potential PET-MAD, and partly relaxed in r²SCAN with the channel's inner planes held. The barriers use this stack's line-up, HSE06 edges for the channel, and dielectric-dependent PBE0 edges for the vibrating glass. The channel is two mirrored halves, whose backs are capped with hydrogen and face each other across a gap.", "check_against_measurements": {"summary": "Barriers for holes were compared with 18 photoemission values from three groups, mostly of simple oxides on GaN. A change of insulator within one group's values was 0.63 eV off, against 1.03 eV for predicting no change, but among the metal oxides alone it was hardly better than predicting no change. Barriers for electrons failed the same check (1.6 eV off, no better than no change), and oxynitrides, the interface's own dipole and the other properties are unchecked.", "properties": {"barrier for holes": {"bar": "missed, with an error in a change of 0.63 eV, where 0.5 was allowed and predicting no change gives 1.03", "least_change_taken_as_resolved": "0.65 eV"}}, "failed": {"barrier for electrons": "an error in a change of 1.63 eV, against a bar of 0.50 and 1.60 for predicting no change"}}, "known_limit": "Against 12 measured cases on GaN and SiC, ten of this method's conduction edges were within about 0.8 eV, as often high as low. MgO's was about 3 eV too low, and that of an oxide of Al and Ti 1.5 eV too high. So a change in the barrier for electrons between insulators was no better than predicting none.", "caveats": ["By our own rule, a cell is partly crystallised if its cations' strongest Bragg peak is over half a perfect crystal's. Glassy ones have 0.15 to 0.4 of it, and some lie between.", "The hybrid's gaps of these glasses can miss those of real films by about 2 eV either way. Silica's is 9.9 eV against a measured 8.9 (Afanas'ev and Stesmans, 2000), and MgO's barriers on GaN are 2.3 eV for holes and 0.1 for electrons, against a measured 1.2 and 2.8 (Supardan and colleagues, 2019)."], "against_photoemission": "This very pair wasn't compared. In the check's Al₂O₃ on 4H-SiC, the insulator's conduction edge over the channel's valence edge is 0.82 eV below one group's measured value, and the barrier for holes is 0.71 eV above one group's measured value. This design may miss by another amount.", "quench_ps": 13.8, "partly_crystallised": false, "strongest_bragg_peak_of_the_cations": 0.33, "barriers_ev": {"electrons": 0.904, "holes": 2.777}, "r2scan_gap_at_one_k_point_ev": 2.31, "largest_force_left_ev_angstrom": 0.105, "structure_from_learned_potential": {"lattice_angstrom": [[9.228, 5.328, 0.0], [-9.228, 5.328, 0.0], [0.0, 0.0, 44.55]], "sites_fractional": [["Si", 0.0087, 0.507, 0.6164], ["Si", 0.1719, 0.8406, 0.6167], ["Si", 0.005, 0.0101, 0.6159], ["Si", 0.172, 0.3385, 0.6135], ["Si", 0.3375, 0.672, 0.6137], ["Si", 0.3398, 0.1764, 0.6136], ["Si", 0.5062, 0.5085, 0.6129], ["Si", 0.6704, 0.8421, 0.6148], ["Si", 0.4998, 0.0067, 0.6141], ["Si", 0.6707, 0.3388, 0.6145], ["Si", 0.835, 0.6748, 0.6164], ["Si", 0.836, 0.1703, 0.6159], ["C", 0.1708, 0.6731, 0.6015], ["C", 0.3341, 0.0057, 0.6006], ["C", 0.1706, 0.172, 0.6004], ["C", 0.3372, 0.5053, 0.6001], ["C", 0.5025, 0.8398, 0.6008], ["C", 0.5067, 0.3417, 0.5998], ["C", 0.6712, 0.6752, 0.6007], ["C", 0.8372, 0.006, 0.6012], ["C", 0.6701, 0.1711, 0.6013], ["C", 0.8396, 0.5073, 0.6028], ["C", 0.0037, 0.8399, 0.603], ["C", 0.0026, 0.3375, 0.6018], ["Si", 0.1669, 0.6678, 0.5588], ["Si", 0.3329, 0.0005, 0.5584], ["Si", 0.1669, 0.167, 0.5583], ["Si", 0.3337, 0.5006, 0.558], ["Si", 0.5003, 0.8344, 0.5584], ["Si", 0.5012, 0.3346, 0.5579], ["Si", 0.6677, 0.6683, 0.5584], ["Si", 0.834, 0.0009, 0.5587], ["Si", 0.6674, 0.1672, 0.5586], ["Si", 0.8346, 0.5014, 0.5593], ["Si", 0.0006, 0.8344, 0.5594], ["Si", 0.9999, 0.3338, 0.5588], ["C", 0.1667, 0.5, 0.5446], ["C", 0.3333, 0.8333, 0.5446], ["C", 0.1667, 1.0, 0.5446], ["C", 0.3333, 0.3333, 0.5446], ["C", 0.5, 0.6667, 0.5446], ["C", 0.5, 0.1667, 0.5446], ["C", 0.6667, 0.5, 0.5446], ["C", 0.8333, 0.8333, 0.5446], ["C", 0.6667, 1.0, 0.5446], ["C", 0.8333, 0.3333, 0.5446], ["C", 0.0, 0.6667, 0.5446], ["C", 0.0, 0.1667, 0.5446], ["Si", 0.1667, 0.5, 0.5021], ["Si", 0.3333, 0.8333, 0.5021], ["Si", 0.1667, 1.0, 0.5021], ["Si", 0.3333, 0.3333, 0.5021], ["Si", 0.5, 0.6667, 0.5021], ["Si", 0.5, 0.1667, 0.5021], ["Si", 0.6667, 0.5, 0.5021], ["Si", 0.8333, 0.8333, 0.5021], ["Si", 0.6667, 1.0, 0.5021], ["Si", 0.8333, 0.3333, 0.5021], ["Si", 0.0, 0.6667, 0.5021], ["Si", 0.0, 0.1667, 0.5021], ["C", 0.1667, 0.6667, 0.4879], ["C", 0.3333, 0.0, 0.4879], ["C", 0.1667, 0.1667, 0.4879], ["C", 0.3333, 0.5, 0.4879], ["C", 0.5, 0.8333, 0.4879], ["C", 0.5, 0.3333, 0.4879], ["C", 0.6667, 0.6667, 0.4879], ["C", 0.8333, 0.0, 0.4879], ["C", 0.6667, 0.1667, 0.4879], ["C", 0.8333, 0.5, 0.4879], ["C", 0.0, 0.8333, 0.4879], ["C", 0.0, 0.3333, 0.4879], ["Si", 0.1667, 0.6667, 0.4456], ["Si", 0.3333, 0.0, 0.4456], ["Si", 0.1667, 0.1667, 0.4456], ["Si", 0.3333, 0.5, 0.4456], ["Si", 0.5, 0.8333, 0.4456], ["Si", 0.5, 0.3333, 0.4456], ["Si", 0.6667, 0.6667, 0.4456], ["Si", 0.8333, 0.0, 0.4456], ["Si", 0.6667, 0.1667, 0.4456], ["Si", 0.8333, 0.5, 0.4456], ["Si", 0.0, 0.8333, 0.4456], ["Si", 0.0, 0.3333, 0.4456], ["C", 1.0, 0.5, 0.4316], ["C", 0.1667, 0.8333, 0.4316], ["C", 0.0, 0.0, 0.4316], ["C", 0.1667, 0.3333, 0.4316], ["C", 0.3333, 0.6667, 0.4316], ["C", 0.3333, 0.1667, 0.4316], ["C", 0.5, 0.5, 0.4316], ["C", 0.6667, 0.8333, 0.4316], ["C", 0.5, 1.0, 0.4316], ["C", 0.6667, 0.3333, 0.4316], ["C", 0.8333, 0.6667, 0.4316], ["C", 0.8333, 0.1667, 0.4316], ["Si", 1.0, 0.5, 0.3891], ["Si", 0.1667, 0.8333, 0.3891], ["Si", 0.0, 0.0, 0.3891], ["Si", 0.1667, 0.3333, 0.3891], ["Si", 0.3333, 0.6667, 0.3891], ["Si", 0.3333, 0.1667, 0.3891], ["Si", 0.5, 0.5, 0.3891], ["Si", 0.6667, 0.8333, 0.3891], ["Si", 0.5, 1.0, 0.3891], ["Si", 0.6667, 0.3333, 0.3891], ["Si", 0.8333, 0.6667, 0.3891], ["Si", 0.8333, 0.1667, 0.3891], ["C", 0.1667, 0.6667, 0.3749], ["C", 0.3333, 0.0, 0.3749], ["C", 0.1667, 0.1667, 0.3749], ["C", 0.3333, 0.5, 0.3749], ["C", 0.5, 0.8333, 0.3749], ["C", 0.5, 0.3333, 0.3749], ["C", 0.6667, 0.6667, 0.3749], ["C", 0.8333, 0.0, 0.3749], ["C", 0.6667, 0.1667, 0.3749], ["C", 0.8333, 0.5, 0.3749], ["C", 0.0, 0.8333, 0.3749], ["C", 0.0, 0.3333, 0.3749], ["H", 0.1667, 0.6667, 0.3509], ["H", 0.3333, 0.0, 0.3509], ["H", 0.1667, 0.1667, 0.3509], ["H", 0.3333, 0.5, 0.3509], ["H", 0.5, 0.8333, 0.3509], ["H", 0.5, 0.3333, 0.3509], ["H", 0.6667, 0.6667, 0.3509], ["H", 0.8333, 0.0, 0.3509], ["H", 0.6667, 0.1667, 0.3509], ["H", 0.8333, 0.5, 0.3509], ["H", 0.0, 0.8333, 0.3509], ["H", 0.0, 0.3333, 0.3509], ["Si", 0.9957, 0.5002, 0.9998], ["Si", 0.1664, 0.8303, 0.9997], ["Si", 0.9993, 0.0061, 0.9982], ["Si", 0.1657, 0.3368, 0.0004], ["Si", 0.3286, 0.6644, 0.0004], ["Si", 0.3257, 0.1635, 0.0002], ["Si", 0.4952, 0.4986, 0.9998], ["Si", 0.6669, 0.8351, 0.9989], ["Si", 0.4952, 0.0002, 0.0012], ["Si", 0.6647, 0.3318, 0.9992], ["Si", 0.8257, 0.6683, 0.9972], ["Si", 0.8251, 0.1628, 0.9992], ["C", 0.1639, 0.6656, 0.0149], ["C", 0.329, 0.999, 0.0147], ["C", 0.1641, 0.169, 0.0143], ["C", 0.3313, 0.5006, 0.0147], ["C", 0.4979, 0.8334, 0.013], ["C", 0.4965, 0.3314, 0.013], ["C", 0.6612, 0.6665, 0.0138], ["C", 0.8316, 0.0005, 0.0137], ["C", 0.663, 0.1661, 0.0146], ["C", 0.8287, 0.5013, 0.013], ["C", 0.9987, 0.8351, 0.0114], ["C", 0.9946, 0.3308, 0.013], ["Si", 0.1661, 0.6666, 0.0567], ["Si", 0.3324, 0.9997, 0.0568], ["Si", 0.166, 0.1669, 0.0565], ["Si", 0.3332, 0.5002, 0.0568], ["Si", 0.4999, 0.8332, 0.0561], ["Si", 0.4997, 0.3331, 0.0561], ["Si", 0.6658, 0.6667, 0.0561], ["Si", 0.8333, 0.0001, 0.0561], ["Si", 0.6664, 0.1669, 0.0567], ["Si", 0.8323, 0.5006, 0.0558], ["Si", 0.9995, 0.8335, 0.0553], ["Si", 0.9988, 0.3325, 0.056], ["C", 0.1667, 0.5, 0.0705], ["C", 0.3333, 0.8333, 0.0705], ["C", 0.1667, 1.0, 0.0705], ["C", 0.3333, 0.3333, 0.0705], ["C", 0.5, 0.6667, 0.0705], ["C", 0.5, 0.1667, 0.0705], ["C", 0.6667, 0.5, 0.0705], ["C", 0.8333, 0.8333, 0.0705], ["C", 0.6667, 1.0, 0.0705], ["C", 0.8333, 0.3333, 0.0705], ["C", 0.0, 0.6667, 0.0705], ["C", 0.0, 0.1667, 0.0705], ["Si", 0.1667, 0.5, 0.113], ["Si", 0.3333, 0.8333, 0.113], ["Si", 0.1667, 1.0, 0.113], ["Si", 0.3333, 0.3333, 0.113], ["Si", 0.5, 0.6667, 0.113], ["Si", 0.5, 0.1667, 0.113], ["Si", 0.6667, 0.5, 0.113], ["Si", 0.8333, 0.8333, 0.113], ["Si", 0.6667, 1.0, 0.113], ["Si", 0.8333, 0.3333, 0.113], ["Si", 0.0, 0.6667, 0.113], ["Si", 0.0, 0.1667, 0.113], ["C", 0.1667, 0.6667, 0.1272], ["C", 0.3333, 0.0, 0.1272], ["C", 0.1667, 0.1667, 0.1272], ["C", 0.3333, 0.5, 0.1272], ["C", 0.5, 0.8333, 0.1272], ["C", 0.5, 0.3333, 0.1272], ["C", 0.6667, 0.6667, 0.1272], ["C", 0.8333, 0.0, 0.1272], ["C", 0.6667, 0.1667, 0.1272], ["C", 0.8333, 0.5, 0.1272], ["C", 0.0, 0.8333, 0.1272], ["C", 0.0, 0.3333, 0.1272], ["Si", 0.1667, 0.6667, 0.1696], ["Si", 0.3333, 0.0, 0.1696], ["Si", 0.1667, 0.1667, 0.1696], ["Si", 0.3333, 0.5, 0.1696], ["Si", 0.5, 0.8333, 0.1696], ["Si", 0.5, 0.3333, 0.1696], ["Si", 0.6667, 0.6667, 0.1696], ["Si", 0.8333, 0.0, 0.1696], ["Si", 0.6667, 0.1667, 0.1696], ["Si", 0.8333, 0.5, 0.1696], ["Si", 0.0, 0.8333, 0.1696], ["Si", 0.0, 0.3333, 0.1696], ["C", 1.0, 0.5, 0.1836], ["C", 0.1667, 0.8333, 0.1836], ["C", 0.0, 0.0, 0.1836], ["C", 0.1667, 0.3333, 0.1836], ["C", 0.3333, 0.6667, 0.1836], ["C", 0.3333, 0.1667, 0.1836], ["C", 0.5, 0.5, 0.1836], ["C", 0.6667, 0.8333, 0.1836], ["C", 0.5, 1.0, 0.1836], ["C", 0.6667, 0.3333, 0.1836], ["C", 0.8333, 0.6667, 0.1836], ["C", 0.8333, 0.1667, 0.1836], ["Si", 1.0, 0.5, 0.2261], ["Si", 0.1667, 0.8333, 0.2261], ["Si", 0.0, 0.0, 0.2261], ["Si", 0.1667, 0.3333, 0.2261], ["Si", 0.3333, 0.6667, 0.2261], ["Si", 0.3333, 0.1667, 0.2261], ["Si", 0.5, 0.5, 0.2261], ["Si", 0.6667, 0.8333, 0.2261], ["Si", 0.5, 1.0, 0.2261], ["Si", 0.6667, 0.3333, 0.2261], ["Si", 0.8333, 0.6667, 0.2261], ["Si", 0.8333, 0.1667, 0.2261], ["C", 0.1667, 0.6667, 0.2402], ["C", 0.3333, 0.0, 0.2402], ["C", 0.1667, 0.1667, 0.2402], ["C", 0.3333, 0.5, 0.2402], ["C", 0.5, 0.8333, 0.2402], ["C", 0.5, 0.3333, 0.2402], ["C", 0.6667, 0.6667, 0.2402], ["C", 0.8333, 0.0, 0.2402], ["C", 0.6667, 0.1667, 0.2402], ["C", 0.8333, 0.5, 0.2402], ["C", 0.0, 0.8333, 0.2402], ["C", 0.0, 0.3333, 0.2402], ["H", 0.1667, 0.6667, 0.2642], ["H", 0.3333, 0.0, 0.2642], ["H", 0.1667, 0.1667, 0.2642], ["H", 0.3333, 0.5, 0.2642], ["H", 0.5, 0.8333, 0.2642], ["H", 0.5, 0.3333, 0.2642], ["H", 0.6667, 0.6667, 0.2642], ["H", 0.8333, 0.0, 0.2642], ["H", 0.6667, 0.1667, 0.2642], ["H", 0.8333, 0.5, 0.2642], ["H", 0.0, 0.8333, 0.2642], ["H", 0.0, 0.3333, 0.2642], ["Al", 0.1015, 0.5554, 0.887], ["O", 0.5045, 0.3585, 0.6923], ["Al", 0.332, 0.0079, 0.9449], ["O", 0.6822, 0.8456, 0.962], ["Al", 0.2771, 0.7146, 0.7401], ["O", 0.7866, 0.0222, 0.8638], ["O", 0.4923, 0.1668, 0.919], ["O", 0.8612, 0.0517, 0.702], ["O", 0.374, 0.4986, 0.8648], ["O", 0.2023, 0.2108, 0.6958], ["O", 0.3108, 0.7264, 0.8089], ["Al", 0.5339, 0.2223, 0.8315], ["O", 0.0445, 0.1973, 0.7479], ["Al", 0.088, 0.4893, 0.7886], ["O", 0.2864, 0.3115, 0.9153], ["O", 0.8225, 0.6814, 0.6533], ["O", 0.1739, 0.1144, 0.8006], ["Al", 0.16, 0.7379, 0.8231], ["Al", 0.3078, 0.3223, 0.875], ["O", 0.0056, 0.5116, 0.964], ["O", 0.196, 0.8287, 0.9626], ["Al", 0.0837, 0.2078, 0.7876], ["O", 0.9353, 0.3335, 0.7765], ["O", 0.1366, 0.2049, 0.8584], ["Al", 0.1253, 0.1957, 0.9385], ["O", 0.7585, 0.5051, 0.8497], ["Al", 0.8031, 0.0088, 0.9344], ["O", 0.9332, 0.7803, 0.881], ["O", 0.7699, 0.713, 0.8036], ["O", 0.0593, 0.3608, 0.6972], ["O", 0.6605, 0.8478, 0.6517], ["O", 0.3621, 0.2038, 0.6497], ["O", 0.1312, 0.542, 0.7507], ["O", 0.4366, 0.1043, 0.7995], ["O", 0.9289, 0.9296, 0.8361], ["O", 0.3495, 0.5199, 0.6936], ["O", 0.6156, 0.656, 0.7012], ["O", 0.4101, 0.6582, 0.7509], ["O", 0.1992, 0.4054, 0.7932], ["Al", 0.9456, 0.0124, 0.7333], ["O", 0.6704, 0.6844, 0.8614], ["O", 0.8957, 0.911, 0.7674], ["O", 0.4888, 0.015, 0.6509], ["Zn", 0.5363, 0.3643, 0.9346], ["Al", 0.677, 0.694, 0.9371], ["O", 0.8551, 0.3545, 0.7257], ["O", 0.013, 0.5555, 0.8146], ["O", 0.4224, 0.2492, 0.8622], ["O", 0.1091, 0.8401, 0.7978], ["Al", 0.7736, 0.61, 0.8818], ["O", 0.731, 0.2663, 0.8215], ["O", 0.9717, 0.1489, 0.9159], ["O", 0.5095, 0.5196, 0.6503], ["Al", 0.5105, 0.7067, 0.6748], ["O", 0.6736, 0.0994, 0.7629], ["O", 0.0042, 0.0378, 0.9618], ["O", 0.6594, 0.312, 0.9624], ["O", 0.0104, 0.0269, 0.6528], ["Al", 0.4768, 0.7592, 0.8256], ["O", 0.7994, 0.5282, 0.6986], ["Zn", 0.4925, 0.9499, 0.781], ["Al", 0.1147, 0.8182, 0.8862], ["O", 0.7725, 0.8532, 0.9109], ["Al", 0.3484, 0.8785, 0.6798], ["Al", 0.2609, 0.0083, 0.7816], ["Al", 0.0141, 0.3511, 0.7371], ["Al", 0.1169, 0.0516, 0.8388], ["O", 0.3199, 0.1448, 0.7519], ["O", 0.2034, 0.5366, 0.9153], ["O", 0.6268, 0.9021, 0.806], ["Al", 0.6777, 0.2075, 0.7338], ["Zn", 0.8519, 0.3881, 0.6794], ["O", 0.4827, 0.4928, 0.9626], ["Al", 0.0318, 0.187, 0.6782], ["Al", 0.8035, 0.4884, 0.7362], ["O", 0.2358, 0.7045, 0.7007], ["O", 0.1831, 0.3478, 0.9633], ["O", 0.4964, 0.6451, 0.9201], ["Zn", 0.9635, 0.2079, 0.8754], ["O", 0.6432, 0.1553, 0.696], ["O", 0.8369, 0.1625, 0.6533], ["O", 0.6662, 0.3339, 0.6515], ["Al", 0.1506, 0.6425, 0.9437], ["Al", 0.5058, 0.1928, 0.6751], ["O", 0.3161, 0.8797, 0.7575], ["O", 0.904, 0.1139, 0.8032], ["Al", 0.6357, 0.1509, 0.942], ["Al", 0.4793, 0.3017, 0.7708], ["Al", 0.3806, 0.5307, 0.7819], ["O", 0.525, 0.0804, 0.8601], ["O", 0.6656, 0.0463, 0.9142], ["Al", 0.7904, 0.1842, 0.7942], ["O", 0.4934, 0.61, 0.8123], ["O", 0.0292, 0.5069, 0.6534], ["Al", 0.6934, 0.0188, 0.6805], ["O", 0.207, 0.9725, 0.8572], ["O", 0.9665, 0.3995, 0.8673], ["Al", 0.6188, 0.9953, 0.8761], ["O", 0.263, 0.9478, 0.9086], ["O", 0.158, 0.7065, 0.8613], ["O", 0.7913, 0.1423, 0.9624], ["O", 0.4449, 0.4439, 0.7567], ["Al", 0.5036, 0.6532, 0.8816], ["O", 0.8026, 0.6752, 0.9618], ["O", 0.3109, 0.6461, 0.9636], ["O", 0.5469, 0.3808, 0.8081], ["Al", 0.6623, 0.5376, 0.6791], ["Al", 0.3318, 0.5083, 0.9385], ["Al", 0.2415, 0.089, 0.7154], ["O", 0.3416, 0.668, 0.651], ["Al", 0.636, 0.5669, 0.8248], ["Al", 0.3467, 0.3491, 0.6736], ["O", 0.6312, 0.3343, 0.7485], ["Al", 0.3871, 0.0875, 0.8828], ["O", 0.5009, 0.8052, 0.8645], ["O", 0.18, 0.8442, 0.6539], ["Zn", 0.0025, 0.8506, 0.6752], ["Al", 0.188, 0.5342, 0.679], ["Al", 0.9246, 0.7647, 0.7812], ["O", 0.6691, 0.5406, 0.913], ["Al", 0.867, 0.4303, 0.839], ["O", 0.3557, 0.0395, 0.6962], ["O", 0.9029, 0.6313, 0.7579], ["O", 0.4859, 0.0104, 0.9638], ["O", 0.0592, 0.6623, 0.9115], ["Al", 0.831, 0.8781, 0.872], ["O", 0.3034, 0.1407, 0.9633], ["O", 0.1832, 0.3393, 0.6506], ["O", 0.0543, 0.9462, 0.7155], ["Al", 0.4655, 0.5602, 0.726], ["O", 0.5152, 0.8643, 0.6926], ["Al", 0.8084, 0.9144, 0.8051]]}, "structure_after_r2scan": {"lattice_angstrom": [[9.228, 5.328, 0.0], [-9.228, 5.328, 0.0], [0.0, 0.0, 44.55]], "sites_fractional": [["Si", 0.0071, 0.5026, 0.6167], ["Si", 0.1704, 0.8361, 0.6168], ["Si", 0.0032, 0.0057, 0.6161], ["Si", 0.1705, 0.3347, 0.6137], ["Si", 0.3362, 0.6677, 0.6139], ["Si", 0.3381, 0.1722, 0.6138], ["Si", 0.5043, 0.5042, 0.6132], ["Si", 0.6687, 0.8376, 0.6151], ["Si", 0.4982, 0.0021, 0.6143], ["Si", 0.6687, 0.3342, 0.6149], ["Si", 0.8329, 0.6699, 0.6168], ["Si", 0.8344, 0.1661, 0.6161], ["C", 0.1696, 0.6693, 0.6016], ["C", 0.3329, 0.0021, 0.6007], ["C", 0.1691, 0.1684, 0.6006], ["C", 0.3359, 0.5015, 0.6002], ["C", 0.5012, 0.8359, 0.601], ["C", 0.5052, 0.3379, 0.5999], ["C", 0.6695, 0.6712, 0.6009], ["C", 0.8355, 0.002, 0.6014], ["C", 0.6687, 0.1674, 0.6015], ["C", 0.8378, 0.5031, 0.603], ["C", 0.0021, 0.8359, 0.6032], ["C", 0.0013, 0.3337, 0.6018], ["Si", 0.1669, 0.6671, 0.5589], ["Si", 0.3327, 0.9999, 0.5586], ["Si", 0.1667, 0.1665, 0.5584], ["Si", 0.3336, 0.5, 0.5581], ["Si", 0.5001, 0.8338, 0.5585], ["Si", 0.5011, 0.3342, 0.5581], ["Si", 0.6675, 0.6676, 0.5586], ["Si", 0.8336, 0.0002, 0.5589], ["Si", 0.6671, 0.1666, 0.5588], ["Si", 0.8344, 0.5007, 0.5594], ["Si", 0.0003, 0.8337, 0.5595], ["Si", 0.9997, 0.333, 0.559], ["C", 0.1667, 0.5, 0.5446], ["C", 0.3333, 0.8333, 0.5446], ["C", 0.1667, 1.0, 0.5446], ["C", 0.3333, 0.3333, 0.5446], ["C", 0.5, 0.6667, 0.5446], ["C", 0.5, 0.1667, 0.5446], ["C", 0.6667, 0.5, 0.5446], ["C", 0.8333, 0.8333, 0.5446], ["C", 0.6667, 1.0, 0.5446], ["C", 0.8333, 0.3333, 0.5446], ["C", 0.0, 0.6667, 0.5446], ["C", 0.0, 0.1667, 0.5446], ["Si", 0.1667, 0.5, 0.5021], ["Si", 0.3333, 0.8333, 0.5021], ["Si", 0.1667, 1.0, 0.5021], ["Si", 0.3333, 0.3333, 0.5021], ["Si", 0.5, 0.6667, 0.5021], ["Si", 0.5, 0.1667, 0.5021], ["Si", 0.6667, 0.5, 0.5021], ["Si", 0.8333, 0.8333, 0.5021], ["Si", 0.6667, 1.0, 0.5021], ["Si", 0.8333, 0.3333, 0.5021], ["Si", 0.0, 0.6667, 0.5021], ["Si", 0.0, 0.1667, 0.5021], ["C", 0.1667, 0.6667, 0.4879], ["C", 0.3333, 0.0, 0.4879], ["C", 0.1667, 0.1667, 0.4879], ["C", 0.3333, 0.5, 0.4879], ["C", 0.5, 0.8333, 0.4879], ["C", 0.5, 0.3333, 0.4879], ["C", 0.6667, 0.6667, 0.4879], ["C", 0.8333, 0.0, 0.4879], ["C", 0.6667, 0.1667, 0.4879], ["C", 0.8333, 0.5, 0.4879], ["C", 0.0, 0.8333, 0.4879], ["C", 0.0, 0.3333, 0.4879], ["Si", 0.1667, 0.6667, 0.4456], ["Si", 0.3333, 0.0, 0.4456], ["Si", 0.1667, 0.1667, 0.4456], ["Si", 0.3333, 0.5, 0.4456], ["Si", 0.5, 0.8333, 0.4456], ["Si", 0.5, 0.3333, 0.4456], ["Si", 0.6667, 0.6667, 0.4456], ["Si", 0.8333, 0.0, 0.4456], ["Si", 0.6667, 0.1667, 0.4456], ["Si", 0.8333, 0.5, 0.4456], ["Si", 0.0, 0.8333, 0.4456], ["Si", 0.0, 0.3333, 0.4456], ["C", 1.0, 0.5, 0.4316], ["C", 0.1667, 0.8333, 0.4316], ["C", 0.0, 0.0, 0.4316], ["C", 0.1667, 0.3333, 0.4316], ["C", 0.3333, 0.6667, 0.4316], ["C", 0.3333, 0.1667, 0.4316], ["C", 0.5, 0.5, 0.4316], ["C", 0.6667, 0.8333, 0.4316], ["C", 0.5, 1.0, 0.4316], ["C", 0.6667, 0.3333, 0.4316], ["C", 0.8333, 0.6667, 0.4316], ["C", 0.8333, 0.1667, 0.4316], ["Si", 1.0, 0.5, 0.3891], ["Si", 0.1667, 0.8333, 0.3891], ["Si", 0.0, 0.0, 0.3891], ["Si", 0.1667, 0.3333, 0.3891], ["Si", 0.3333, 0.6667, 0.3891], ["Si", 0.3333, 0.1667, 0.3891], ["Si", 0.5, 0.5, 0.3891], ["Si", 0.6667, 0.8333, 0.3891], ["Si", 0.5, 1.0, 0.3891], ["Si", 0.6667, 0.3333, 0.3891], ["Si", 0.8333, 0.6667, 0.3891], ["Si", 0.8333, 0.1667, 0.3891], ["C", 0.1667, 0.6667, 0.3749], ["C", 0.3333, 0.0, 0.3749], ["C", 0.1667, 0.1667, 0.3749], ["C", 0.3333, 0.5, 0.3749], ["C", 0.5, 0.8333, 0.3749], ["C", 0.5, 0.3333, 0.3749], ["C", 0.6667, 0.6667, 0.3749], ["C", 0.8333, 0.0, 0.3749], ["C", 0.6667, 0.1667, 0.3749], ["C", 0.8333, 0.5, 0.3749], ["C", 0.0, 0.8333, 0.3749], ["C", 0.0, 0.3333, 0.3749], ["H", 0.1667, 0.6667, 0.3509], ["H", 0.3333, 0.0, 0.3509], ["H", 0.1667, 0.1667, 0.3509], ["H", 0.3333, 0.5, 0.3509], ["H", 0.5, 0.8333, 0.3509], ["H", 0.5, 0.3333, 0.3509], ["H", 0.6667, 0.6667, 0.3509], ["H", 0.8333, 0.0, 0.3509], ["H", 0.6667, 0.1667, 0.3509], ["H", 0.8333, 0.5, 0.3509], ["H", 0.0, 0.8333, 0.3509], ["H", 0.0, 0.3333, 0.3509], ["Si", 0.9965, 0.4974, 0.0001], ["Si", 0.1671, 0.8276, 0.9995], ["Si", 0.998, 0.002, 0.9991], ["Si", 0.1669, 0.3336, 0.0007], ["Si", 0.3297, 0.6615, 0.0008], ["Si", 0.3248, 0.1593, 0.0001], ["Si", 0.4964, 0.4961, 0.0003], ["Si", 0.6677, 0.8323, 0.9993], ["Si", 0.4957, 0.9971, 0.0015], ["Si", 0.666, 0.329, 0.9996], ["Si", 0.8265, 0.6649, 0.9978], ["Si", 0.8271, 0.1605, 0.0], ["C", 0.1647, 0.6635, 0.0148], ["C", 0.3294, 0.9963, 0.0146], ["C", 0.1642, 0.1657, 0.0144], ["C", 0.3321, 0.498, 0.015], ["C", 0.4985, 0.8308, 0.0131], ["C", 0.4966, 0.328, 0.0128], ["C", 0.6621, 0.664, 0.0141], ["C", 0.8316, 0.9976, 0.0143], ["C", 0.6638, 0.1632, 0.0148], ["C", 0.8297, 0.4988, 0.0132], ["C", 0.9994, 0.8322, 0.0115], ["C", 0.9963, 0.3289, 0.0132], ["Si", 0.1662, 0.6663, 0.0567], ["Si", 0.3323, 0.9993, 0.0567], ["Si", 0.1661, 0.1664, 0.0566], ["Si", 0.3333, 0.4998, 0.0568], ["Si", 0.5, 0.8327, 0.0562], ["Si", 0.4994, 0.3323, 0.056], ["Si", 0.6658, 0.6663, 0.0562], ["Si", 0.8332, 0.9995, 0.0564], ["Si", 0.6664, 0.1662, 0.0567], ["Si", 0.8324, 0.5, 0.0558], ["Si", 0.9998, 0.833, 0.0553], ["Si", 0.9991, 0.3321, 0.0561], ["C", 0.1667, 0.5, 0.0705], ["C", 0.3333, 0.8333, 0.0705], ["C", 0.1667, 1.0, 0.0705], ["C", 0.3333, 0.3333, 0.0705], ["C", 0.5, 0.6667, 0.0705], ["C", 0.5, 0.1667, 0.0705], ["C", 0.6667, 0.5, 0.0705], ["C", 0.8333, 0.8333, 0.0705], ["C", 0.6667, 1.0, 0.0705], ["C", 0.8333, 0.3333, 0.0705], ["C", 0.0, 0.6667, 0.0705], ["C", 0.0, 0.1667, 0.0705], ["Si", 0.1667, 0.5, 0.113], ["Si", 0.3333, 0.8333, 0.113], ["Si", 0.1667, 1.0, 0.113], ["Si", 0.3333, 0.3333, 0.113], ["Si", 0.5, 0.6667, 0.113], ["Si", 0.5, 0.1667, 0.113], ["Si", 0.6667, 0.5, 0.113], ["Si", 0.8333, 0.8333, 0.113], ["Si", 0.6667, 1.0, 0.113], ["Si", 0.8333, 0.3333, 0.113], ["Si", 0.0, 0.6667, 0.113], ["Si", 0.0, 0.1667, 0.113], ["C", 0.1667, 0.6667, 0.1272], ["C", 0.3333, 0.0, 0.1272], ["C", 0.1667, 0.1667, 0.1272], ["C", 0.3333, 0.5, 0.1272], ["C", 0.5, 0.8333, 0.1272], ["C", 0.5, 0.3333, 0.1272], ["C", 0.6667, 0.6667, 0.1272], ["C", 0.8333, 0.0, 0.1272], ["C", 0.6667, 0.1667, 0.1272], ["C", 0.8333, 0.5, 0.1272], ["C", 0.0, 0.8333, 0.1272], ["C", 0.0, 0.3333, 0.1272], ["Si", 0.1667, 0.6667, 0.1696], ["Si", 0.3333, 0.0, 0.1696], ["Si", 0.1667, 0.1667, 0.1696], ["Si", 0.3333, 0.5, 0.1696], ["Si", 0.5, 0.8333, 0.1696], ["Si", 0.5, 0.3333, 0.1696], ["Si", 0.6667, 0.6667, 0.1696], ["Si", 0.8333, 0.0, 0.1696], ["Si", 0.6667, 0.1667, 0.1696], ["Si", 0.8333, 0.5, 0.1696], ["Si", 0.0, 0.8333, 0.1696], ["Si", 0.0, 0.3333, 0.1696], ["C", 1.0, 0.5, 0.1836], ["C", 0.1667, 0.8333, 0.1836], ["C", 0.0, 0.0, 0.1836], ["C", 0.1667, 0.3333, 0.1836], ["C", 0.3333, 0.6667, 0.1836], ["C", 0.3333, 0.1667, 0.1836], ["C", 0.5, 0.5, 0.1836], ["C", 0.6667, 0.8333, 0.1836], ["C", 0.5, 1.0, 0.1836], ["C", 0.6667, 0.3333, 0.1836], ["C", 0.8333, 0.6667, 0.1836], ["C", 0.8333, 0.1667, 0.1836], ["Si", 1.0, 0.5, 0.2261], ["Si", 0.1667, 0.8333, 0.2261], ["Si", 0.0, 0.0, 0.2261], ["Si", 0.1667, 0.3333, 0.2261], ["Si", 0.3333, 0.6667, 0.2261], ["Si", 0.3333, 0.1667, 0.2261], ["Si", 0.5, 0.5, 0.2261], ["Si", 0.6667, 0.8333, 0.2261], ["Si", 0.5, 1.0, 0.2261], ["Si", 0.6667, 0.3333, 0.2261], ["Si", 0.8333, 0.6667, 0.2261], ["Si", 0.8333, 0.1667, 0.2261], ["C", 0.1667, 0.6667, 0.2402], ["C", 0.3333, 0.0, 0.2402], ["C", 0.1667, 0.1667, 0.2402], ["C", 0.3333, 0.5, 0.2402], ["C", 0.5, 0.8333, 0.2402], ["C", 0.5, 0.3333, 0.2402], ["C", 0.6667, 0.6667, 0.2402], ["C", 0.8333, 0.0, 0.2402], ["C", 0.6667, 0.1667, 0.2402], ["C", 0.8333, 0.5, 0.2402], ["C", 0.0, 0.8333, 0.2402], ["C", 0.0, 0.3333, 0.2402], ["H", 0.1667, 0.6667, 0.2642], ["H", 0.3333, 0.0, 0.2642], ["H", 0.1667, 0.1667, 0.2642], ["H", 0.3333, 0.5, 0.2642], ["H", 0.5, 0.8333, 0.2642], ["H", 0.5, 0.3333, 0.2642], ["H", 0.6667, 0.6667, 0.2642], ["H", 0.8333, 0.0, 0.2642], ["H", 0.6667, 0.1667, 0.2642], ["H", 0.8333, 0.5, 0.2642], ["H", 0.0, 0.8333, 0.2642], ["H", 0.0, 0.3333, 0.2642], ["Al", 0.1085, 0.5415, 0.8874], ["O", 0.4999, 0.3487, 0.6928], ["Al", 0.3321, 0.0014, 0.9443], ["O", 0.6863, 0.8411, 0.9625], ["Al", 0.2749, 0.7034, 0.7393], ["O", 0.7986, 0.0141, 0.865], ["O", 0.5031, 0.163, 0.9205], ["O", 0.8578, 0.0433, 0.7024], ["O", 0.385, 0.4802, 0.8653], ["O", 0.1975, 0.2015, 0.6956], ["O", 0.3402, 0.7711, 0.8111], ["Al", 0.5414, 0.2158, 0.8308], ["O", 0.0431, 0.1895, 0.748], ["Al", 0.0787, 0.4802, 0.7882], ["O", 0.2989, 0.3012, 0.9162], ["O", 0.8195, 0.6733, 0.6537], ["O", 0.1785, 0.1095, 0.8001], ["Al", 0.1745, 0.7591, 0.8259], ["Al", 0.3135, 0.3039, 0.8758], ["O", 0.0072, 0.5064, 0.9644], ["O", 0.199, 0.8253, 0.9623], ["Al", 0.0887, 0.2026, 0.7875], ["O", 0.9293, 0.3221, 0.7767], ["O", 0.1442, 0.1771, 0.8604], ["Al", 0.1371, 0.1873, 0.9397], ["O", 0.7665, 0.4934, 0.8512], ["Al", 0.8181, 0.0058, 0.9358], ["O", 0.9422, 0.7714, 0.8819], ["O", 0.7719, 0.7044, 0.8034], ["O", 0.0552, 0.3519, 0.6973], ["O", 0.6583, 0.841, 0.6522], ["O", 0.3589, 0.1968, 0.65], ["O", 0.1274, 0.5325, 0.7505], ["O", 0.4388, 0.1061, 0.7978], ["O", 0.9325, 0.9171, 0.8361], ["O", 0.3463, 0.5096, 0.6942], ["O", 0.6123, 0.6449, 0.7018], ["O", 0.4063, 0.6458, 0.7512], ["O", 0.1973, 0.4017, 0.7938], ["Al", 0.9443, 0.0045, 0.7333], ["O", 0.6781, 0.6747, 0.8618], ["O", 0.8962, 0.9019, 0.767], ["O", 0.4867, 0.0068, 0.6511], ["Zn", 0.5417, 0.3629, 0.9356], ["Al", 0.6826, 0.6908, 0.9373], ["O", 0.8482, 0.3386, 0.7259], ["O", 0.0254, 0.5576, 0.8158], ["O", 0.4235, 0.2269, 0.8621], ["O", 0.109, 0.8316, 0.7941], ["Al", 0.7816, 0.601, 0.8823], ["O", 0.7358, 0.2582, 0.8218], ["O", 0.9851, 0.1443, 0.9166], ["O", 0.5069, 0.513, 0.6507], ["Al", 0.5082, 0.6967, 0.6753], ["O", 0.6705, 0.0841, 0.7635], ["O", 0.9994, 0.0321, 0.9626], ["O", 0.6625, 0.3075, 0.9629], ["O", 0.0072, 0.0205, 0.653], ["Al", 0.4902, 0.7664, 0.8265], ["O", 0.7944, 0.5154, 0.699], ["Zn", 0.4881, 0.9341, 0.7813], ["Al", 0.1237, 0.8033, 0.885], ["O", 0.7828, 0.8485, 0.9117], ["Al", 0.345, 0.8682, 0.6797], ["Al", 0.2622, 0.9952, 0.779], ["Al", 0.0098, 0.3406, 0.7371], ["Al", 0.121, 0.032, 0.8369], ["O", 0.3152, 0.1342, 0.7507], ["O", 0.2049, 0.5199, 0.9164], ["O", 0.6436, 0.9038, 0.8075], ["Al", 0.6712, 0.191, 0.7343], ["Zn", 0.8494, 0.3772, 0.6795], ["O", 0.4853, 0.4897, 0.9632], ["Al", 0.0269, 0.1788, 0.6781], ["Al", 0.7949, 0.4711, 0.7363], ["O", 0.232, 0.6933, 0.7002], ["O", 0.1893, 0.3412, 0.9637], ["O", 0.5009, 0.6387, 0.9201], ["Zn", 0.9749, 0.1979, 0.8757], ["O", 0.6375, 0.1431, 0.6963], ["O", 0.8353, 0.1572, 0.6537], ["O", 0.6621, 0.327, 0.6519], ["Al", 0.1541, 0.6317, 0.944], ["Al", 0.5023, 0.1832, 0.6751], ["O", 0.318, 0.8719, 0.7554], ["O", 0.913, 0.1088, 0.8039], ["Al", 0.6435, 0.1448, 0.9432], ["Al", 0.4747, 0.2851, 0.7722], ["Al", 0.3805, 0.522, 0.7827], ["O", 0.539, 0.0707, 0.8607], ["O", 0.6746, 0.0411, 0.9153], ["Al", 0.7892, 0.1673, 0.7949], ["O", 0.4933, 0.609, 0.8129], ["O", 0.027, 0.5, 0.6536], ["Al", 0.6893, 0.009, 0.6807], ["O", 0.1928, 0.9203, 0.8488], ["O", 0.9723, 0.3862, 0.8677], ["Al", 0.6319, 0.9857, 0.8774], ["O", 0.2688, 0.9517, 0.9059], ["O", 0.1732, 0.6888, 0.8623], ["O", 0.7965, 0.1385, 0.9632], ["O", 0.4426, 0.4319, 0.7579], ["Al", 0.5094, 0.6393, 0.8816], ["O", 0.8034, 0.6687, 0.9624], ["O", 0.3137, 0.6409, 0.9639], ["O", 0.5498, 0.3757, 0.8093], ["Al", 0.6594, 0.5274, 0.6794], ["Al", 0.338, 0.5021, 0.9393], ["Al", 0.2373, 0.0791, 0.7146], ["O", 0.3405, 0.661, 0.6513], ["Al", 0.637, 0.5619, 0.8248], ["Al", 0.3432, 0.3407, 0.6738], ["O", 0.625, 0.3176, 0.7492], ["Al", 0.4201, 0.0907, 0.8853], ["O", 0.5127, 0.7965, 0.8658], ["O", 0.1772, 0.8364, 0.654], ["Zn", 0.0002, 0.842, 0.6747], ["Al", 0.1849, 0.5234, 0.6786], ["Al", 0.9239, 0.7528, 0.7801], ["O", 0.6742, 0.5351, 0.9134], ["Al", 0.8766, 0.4236, 0.8392], ["O", 0.3516, 0.0294, 0.6958], ["O", 0.8932, 0.6104, 0.7588], ["O", 0.4869, 0.0069, 0.9641], ["O", 0.0698, 0.6546, 0.9117], ["Al", 0.8409, 0.8696, 0.8726], ["O", 0.2965, 0.1306, 0.9629], ["O", 0.1815, 0.3355, 0.6509], ["O", 0.0505, 0.9359, 0.715], ["Al", 0.462, 0.5462, 0.7266], ["O", 0.5117, 0.8538, 0.6932], ["Al", 0.8172, 0.9078, 0.8053]]}, "definitions": "The barrier for holes is the channel's valence edge less the insulator's, and that for electrons is the insulator's conduction edge less the channel's. By our own rule, the glass's valence edge passes over one filled level for every 20 anions, which in oxides usually puts it 0.2 to 0.7 eV under the highest, and with nitrogen can put it further. Its conduction edge passes over up to as many empty levels that are spread over fewer than ten atoms.", "run_times": ["r²SCAN and HSE06 on the channel's crystal (8 atoms): 8 s on 16 vCPUs (Intel Xeon).", "melt, quench and vibrations of the glass with PET-MAD, 6 runs (125 atoms): 2,875 to 2,987 s each on 4 vCPUs (AMD EPYC).", "r²SCAN relaxation of the glass in the DFT code, 6 runs (125 atoms): 141 to 419 s each on 16 vCPUs (AMD EPYC, Intel Xeon).", "levels of the glass in the DFT code, once with HSE06 and twice with dielectric-dependent PBE0, 6 runs (125 atoms): 167 to 326 s each on 16 vCPUs (AMD EPYC, Intel Xeon).", "melt and quench of the insulator on the channel with PET-MAD, 10 runs (300 atoms): 976 to 2,185 s each on 16 vCPUs (AMD EPYC).", "r²SCAN relaxation of the stack in the DFT code, 10 runs (396 atoms): 149 to 284 s each on 16 vCPUs (AMD EPYC, Intel Xeon)."]}